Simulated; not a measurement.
{"series": "Nb on Ti in cubic SrTiO₃", "what_changes": "the dopant's concentration, and with it the shape of its ordered array", "about": "These values are gathered from the members' own records, and the series may have further members that aren't given here. A pair of members is compared in the methods that have both. The methods disagree on it if two put it in opposite orders, each by more than any stated margin, and it's otherwise too close to tell if one is within that margin. Signs are counted likewise. A percentage is null where the mean size is within the margin. Agreement between methods doesn't show that they're right.", "quantities": [{"quantity": "free electrons for each dopant, with holes negative", "methods_and_checks": ["Plane-wave PAW calculations in VASP 6.6.1 (our patched build) of ordered supercells with the undoped lattice, on r²SCAN's structures (with rVV10 in a layered host), with no spin–orbit coupling. Our own script unfolds their bands onto the host's."], "members": [{"member": "3.7% of the Ti sites (6.2×10²⁰ cm⁻³)", "note": "Some starts went lower by distorting the host throughout the cell, and those forms weren't taken.", "r²SCAN": 1.0, "TASK": 1.0, "LAK": 1.0}, {"member": "6.25% of the Ti sites (1.0×10²¹ cm⁻³)", "note": "Some starts went lower by distorting the host throughout the cell, and those forms weren't taken.", "HSE06": 1.0, "r²SCAN": 1.0, "TASK": 1.0, "LAK": 1.0}, {"member": "12.5% of the Ti sites (2.1×10²¹ cm⁻³)", "note": "Some starts went lower by distorting the host throughout the cell, and those forms weren't taken. ", "HSE06": 1.0, "r²SCAN": 1.0, "TASK": 1.0, "LAK": 1.0}], "agreement": {"margin": 0.15, "all methods": {"on_each_member's_sign": {"agree": 3, "disagree": 0}, "on_each_pair's_order": {"agree": 0, "disagree": 0, "too_close_to_tell": 3}}, "TASK against r²SCAN": {"on_each_member's_sign": {"agree": 3, "disagree": 0}, "on_each_pair's_order": {"agree": 0, "disagree": 0, "too_close_to_tell": 3}, "mean_difference": 0.0, "mean_absolute_difference_as_percent_of_the_mean_size": 0.0, "mean_absolute_difference_in_changes_between_members_as_percent_of_their_mean_size": null}, "LAK against r²SCAN": {"on_each_member's_sign": {"agree": 3, "disagree": 0}, "on_each_pair's_order": {"agree": 0, "disagree": 0, "too_close_to_tell": 3}, "mean_difference": 0.0, "mean_absolute_difference_as_percent_of_the_mean_size": 0.0, "mean_absolute_difference_in_changes_between_members_as_percent_of_their_mean_size": null}, "HSE06 against r²SCAN": {"on_each_member's_sign": {"agree": 2, "disagree": 0}, "on_each_pair's_order": {"agree": 0, "disagree": 0, "too_close_to_tell": 1}, "mean_difference": 0.0, "mean_absolute_difference_as_percent_of_the_mean_size": 0.0, "mean_absolute_difference_in_changes_between_members_as_percent_of_their_mean_size": null}}}, {"quantity": "the change in the gap between the host's band edges, at the undoped lattice, in eV", "methods_and_checks": ["Plane-wave PAW calculations in VASP 6.6.1 (our patched build) of ordered supercells with the undoped lattice, on r²SCAN's structures (with rVV10 in a layered host), with no spin–orbit coupling. Our own script unfolds their bands onto the host's. None of these functionals has the carriers' dynamical screening, which narrows a real doped crystal's gap, and only the hybrid has part of their exchange. The gap's narrowing by carriers missed our check: for Si in β-Ga₂O₃ and Zn in GaAs, HSE06 gave only about 12% of that inferred from measurements, and the meta-GGAs about 5%. For 11 isovalent dopants in tetrahedral hosts and In₂O₃, HSE06's change of gap, with the lattice free, always had the measured sign, and a median error of 0.02 eV, or 18% (15 to 34% in the meta-GGAs). It missed our check on the differences between one host's dopants. The array's shape matters. For 147 dopants in two shapes of cell, scaled to one concentration, r²SCAN's change of gap differed by a median of 0.012 eV (28% of it), and for one in ten by over 0.04 eV, or more than its own size. The edges are the host's own, at R and at Γ, and each is the mean of any states that the dopant splits, at one k-point of the cell. Its own states, a split-off one or another valley may lie further into the gap."], "members": [{"member": "3.7% of the Ti sites (6.2×10²⁰ cm⁻³)", "note": "Some starts went lower by distorting the host throughout the cell, and those forms weren't taken.", "r²SCAN": 0.052, "TASK": 0.06, "LAK": 0.051}, {"member": "6.25% of the Ti sites (1.0×10²¹ cm⁻³)", "note": "Some starts went lower by distorting the host throughout the cell, and those forms weren't taken.", "HSE06": 0.051, "r²SCAN": 0.093, "TASK": 0.108, "LAK": 0.091}, {"member": "12.5% of the Ti sites (2.1×10²¹ cm⁻³)", "note": "Some starts went lower by distorting the host throughout the cell, and those forms weren't taken. ", "HSE06": 0.054, "r²SCAN": 0.145, "TASK": 0.167, "LAK": 0.142}], "agreement": {"margin": 0.01, "all methods": {"on_each_member's_sign": {"agree": 3, "disagree": 0}, "on_each_pair's_order": {"agree": 2, "disagree": 0, "too_close_to_tell": 1}}, "TASK against r²SCAN": {"on_each_member's_sign": {"agree": 3, "disagree": 0}, "on_each_pair's_order": {"agree": 3, "disagree": 0}, "mean_difference": 0.015, "mean_absolute_difference_as_percent_of_the_mean_size": 15.5, "mean_absolute_difference_in_changes_between_members_as_percent_of_their_mean_size": 15.1}, "LAK against r²SCAN": {"on_each_member's_sign": {"agree": 3, "disagree": 0}, "on_each_pair's_order": {"agree": 3, "disagree": 0}, "mean_difference": -0.002, "mean_absolute_difference_as_percent_of_the_mean_size": 2.1, "mean_absolute_difference_in_changes_between_members_as_percent_of_their_mean_size": 2.2}, "HSE06 against r²SCAN": {"on_each_member's_sign": {"agree": 2, "disagree": 0}, "on_each_pair's_order": {"agree": 0, "disagree": 0, "too_close_to_tell": 1}, "mean_difference": -0.0665, "mean_absolute_difference_as_percent_of_the_mean_size": 55.9, "mean_absolute_difference_in_changes_between_members_as_percent_of_their_mean_size": 94.2}}}, {"quantity": "the change in the gap once the lattice is free, in eV", "methods_and_checks": ["Plane-wave PAW calculations in VASP 6.6.1 (our patched build) of ordered supercells with the undoped lattice, on r²SCAN's structures (with rVV10 in a layered host), with no spin–orbit coupling. Our own script unfolds their bands onto the host's. None of these functionals has the carriers' dynamical screening, which narrows a real doped crystal's gap, and only the hybrid has part of their exchange. The gap's narrowing by carriers missed our check: for Si in β-Ga₂O₃ and Zn in GaAs, HSE06 gave only about 12% of that inferred from measurements, and the meta-GGAs about 5%. For 11 isovalent dopants in tetrahedral hosts and In₂O₃, HSE06's change of gap, with the lattice free, always had the measured sign, and a median error of 0.02 eV, or 18% (15 to 34% in the meta-GGAs). It missed our check on the differences between one host's dopants. The array's shape matters. For 147 dopants in two shapes of cell, scaled to one concentration, r²SCAN's change of gap differed by a median of 0.012 eV (28% of it), and for one in ten by over 0.04 eV, or more than its own size. The edges are the host's own, at R and at Γ, and each is the mean of any states that the dopant splits, at one k-point of the cell. Its own states, a split-off one or another valley may lie further into the gap. To that is added the undoped host's change of gap, in r²SCAN, under the strain that would free the doped cell."], "members": [{"member": "3.7% of the Ti sites (6.2×10²⁰ cm⁻³)", "note": "Some starts went lower by distorting the host throughout the cell, and those forms weren't taken.", "r²SCAN": 0.043, "TASK": 0.051, "LAK": 0.043}, {"member": "6.25% of the Ti sites (1.0×10²¹ cm⁻³)", "note": "Some starts went lower by distorting the host throughout the cell, and those forms weren't taken.", "HSE06": 0.036, "r²SCAN": 0.079, "TASK": 0.093, "LAK": 0.076}, {"member": "12.5% of the Ti sites (2.1×10²¹ cm⁻³)", "note": "Some starts went lower by distorting the host throughout the cell, and those forms weren't taken. ", "HSE06": 0.024, "r²SCAN": 0.115, "TASK": 0.137, "LAK": 0.112}], "agreement": {"margin": 0.01, "all methods": {"on_each_member's_sign": {"agree": 3, "disagree": 0}, "on_each_pair's_order": {"agree": 2, "disagree": 1}}, "TASK against r²SCAN": {"on_each_member's_sign": {"agree": 3, "disagree": 0}, "on_each_pair's_order": {"agree": 3, "disagree": 0}, "mean_difference": 0.0147, "mean_absolute_difference_as_percent_of_the_mean_size": 18.6, "mean_absolute_difference_in_changes_between_members_as_percent_of_their_mean_size": 19.4}, "LAK against r²SCAN": {"on_each_member's_sign": {"agree": 3, "disagree": 0}, "on_each_pair's_order": {"agree": 3, "disagree": 0}, "mean_difference": -0.002, "mean_absolute_difference_as_percent_of_the_mean_size": 2.5, "mean_absolute_difference_in_changes_between_members_as_percent_of_their_mean_size": 4.2}, "HSE06 against r²SCAN": {"on_each_member's_sign": {"agree": 2, "disagree": 0}, "on_each_pair's_order": {"agree": 0, "disagree": 1}, "mean_difference": -0.067, "mean_absolute_difference_as_percent_of_the_mean_size": 69.1, "mean_absolute_difference_in_changes_between_members_as_percent_of_their_mean_size": 133.3}}}, {"quantity": "the Fermi level's depth into the conduction band, in eV", "methods_and_checks": ["Plane-wave PAW calculations in VASP 6.6.1 (our patched build) of ordered supercells with the undoped lattice, on r²SCAN's structures (with rVV10 in a layered host), with no spin–orbit coupling. Our own script unfolds their bands onto the host's. The rise of the absorption edge, or of the Fermi level over the valence edge, missed our check: for 10 donors in oxides and GaN, HSE06's was always above the measured one, by a median of 0.24 eV, or 82%, and the meta-GGAs' by 0.23 to 0.29 eV. It had the right order in 39 of the 41 pairs of one lab's samples that differ by over 0.05 eV. Between two shapes of cell, for 120 donors and acceptors in r²SCAN, the dopant's effect on the Fermi level differed by a median of 0.006 eV (2% of its depth), and for one in ten by over 0.04 eV (9%). Its effect on the mass differed by under 4% of the mass for nine in ten."], "members": [{"member": "3.7% of the Ti sites (6.2×10²⁰ cm⁻³)", "note": "Some starts went lower by distorting the host throughout the cell, and those forms weren't taken.", "r²SCAN": 0.114, "TASK": 0.106, "LAK": 0.111}, {"member": "6.25% of the Ti sites (1.0×10²¹ cm⁻³)", "note": "Some starts went lower by distorting the host throughout the cell, and those forms weren't taken.", "HSE06": 0.186, "r²SCAN": 0.159, "TASK": 0.146, "LAK": 0.156}, {"member": "12.5% of the Ti sites (2.1×10²¹ cm⁻³)", "note": "Some starts went lower by distorting the host throughout the cell, and those forms weren't taken. ", "r²SCAN": 0.264, "TASK": 0.251, "LAK": 0.259}], "agreement": {"margin": 0.03, "all methods": {"on_each_member's_sign": {"agree": 3, "disagree": 0}, "on_each_pair's_order": {"agree": 3, "disagree": 0}}, "TASK against r²SCAN": {"on_each_member's_sign": {"agree": 3, "disagree": 0}, "on_each_pair's_order": {"agree": 3, "disagree": 0}, "mean_difference": -0.0113, "mean_absolute_difference_as_percent_of_the_mean_size": 6.3, "mean_absolute_difference_in_changes_between_members_as_percent_of_their_mean_size": 3.3}, "LAK against r²SCAN": {"on_each_member's_sign": {"agree": 3, "disagree": 0}, "on_each_pair's_order": {"agree": 3, "disagree": 0}, "mean_difference": -0.00367, "mean_absolute_difference_as_percent_of_the_mean_size": 2.0, "mean_absolute_difference_in_changes_between_members_as_percent_of_their_mean_size": 1.3}}}, {"quantity": "the electrons' optical mass, in free electron masses", "methods_and_checks": ["Plane-wave PAW calculations in VASP 6.6.1 (our patched build) of ordered supercells with the undoped lattice, on r²SCAN's structures (with rVV10 in a layered host), with no spin–orbit coupling. Our own script unfolds their bands onto the host's. The masses missed our check against measured plasma energies: for 10 pairs of host and dopant, HSE06's median error was 32%, and the meta-GGAs' 19 to 34%. In HSE06, Mo in In₂O₃ got no mass, and counts as a miss. P in Ge was within 1%, Sn in In₂O₃ about 10% too light, C in GaAs 45% too heavy, and Nb in SrTiO₃ 65% too light. Two labs' masses for Al in ZnO themselves differ by a factor of 1.8. Between two shapes of cell, for 120 donors and acceptors in r²SCAN, the dopant's effect on the Fermi level differed by a median of 0.006 eV (2% of its depth), and for one in ten by over 0.04 eV (9%). Its effect on the mass differed by under 4% of the mass for nine in ten."], "members": [{"member": "3.7% of the Ti sites (6.2×10²⁰ cm⁻³)", "note": "Some starts went lower by distorting the host throughout the cell, and those forms weren't taken.", "r²SCAN": 0.698, "TASK": 0.723, "LAK": 0.729}, {"member": "6.25% of the Ti sites (1.0×10²¹ cm⁻³)", "note": "Some starts went lower by distorting the host throughout the cell, and those forms weren't taken.", "HSE06": 0.658, "r²SCAN": 0.714, "TASK": 0.734, "LAK": 0.744}, {"member": "12.5% of the Ti sites (2.1×10²¹ cm⁻³)", "note": "Some starts went lower by distorting the host throughout the cell, and those forms weren't taken. ", "r²SCAN": 0.742, "TASK": 0.757, "LAK": 0.774}], "agreement": {"margin": 0.06, "all methods": {"on_each_member's_sign": {"agree": 3, "disagree": 0}, "on_each_pair's_order": {"agree": 0, "disagree": 0, "too_close_to_tell": 3}}, "TASK against r²SCAN": {"on_each_member's_sign": {"agree": 3, "disagree": 0}, "on_each_pair's_order": {"agree": 0, "disagree": 0, "too_close_to_tell": 3}, "mean_difference": 0.02, "mean_absolute_difference_as_percent_of_the_mean_size": 2.8, "mean_absolute_difference_in_changes_between_members_as_percent_of_their_mean_size": null}, "LAK against r²SCAN": {"on_each_member's_sign": {"agree": 3, "disagree": 0}, "on_each_pair's_order": {"agree": 0, "disagree": 0, "too_close_to_tell": 3}, "mean_difference": 0.031, "mean_absolute_difference_as_percent_of_the_mean_size": 4.3, "mean_absolute_difference_in_changes_between_members_as_percent_of_their_mean_size": null}}}, {"quantity": "the electrons' optical mass over that of the undoped host's rigid bands with as many, less one, in %", "methods_and_checks": ["Plane-wave PAW calculations in VASP 6.6.1 (our patched build) of ordered supercells with the undoped lattice, on r²SCAN's structures (with rVV10 in a layered host), with no spin–orbit coupling. Our own script unfolds their bands onto the host's. Between two shapes of cell, for 120 donors and acceptors in r²SCAN, the dopant's effect on the Fermi level differed by a median of 0.006 eV (2% of its depth), and for one in ten by over 0.04 eV (9%). Its effect on the mass differed by under 4% of the mass for nine in ten."], "members": [{"member": "3.7% of the Ti sites (6.2×10²⁰ cm⁻³)", "note": "Some starts went lower by distorting the host throughout the cell, and those forms weren't taken.", "r²SCAN": -2.0, "TASK": -3.0, "LAK": -2.0}, {"member": "6.25% of the Ti sites (1.0×10²¹ cm⁻³)", "note": "Some starts went lower by distorting the host throughout the cell, and those forms weren't taken.", "HSE06": -4.0, "r²SCAN": -2.0, "TASK": -3.0, "LAK": -3.0}, {"member": "12.5% of the Ti sites (2.1×10²¹ cm⁻³)", "note": "Some starts went lower by distorting the host throughout the cell, and those forms weren't taken. ", "r²SCAN": -5.0, "TASK": -5.0, "LAK": -5.0}], "agreement": {"margin": 8.0, "all methods": {"on_each_member's_sign": {"agree": 0, "disagree": 0, "too_close_to_tell": 3}, "on_each_pair's_order": {"agree": 0, "disagree": 0, "too_close_to_tell": 3}}, "TASK against r²SCAN": {"on_each_member's_sign": {"agree": 0, "disagree": 0, "too_close_to_tell": 3}, "on_each_pair's_order": {"agree": 0, "disagree": 0, "too_close_to_tell": 3}, "mean_difference": -0.667, "mean_absolute_difference_as_percent_of_the_mean_size": null, "mean_absolute_difference_in_changes_between_members_as_percent_of_their_mean_size": null}, "LAK against r²SCAN": {"on_each_member's_sign": {"agree": 0, "disagree": 0, "too_close_to_tell": 3}, "on_each_pair's_order": {"agree": 0, "disagree": 0, "too_close_to_tell": 3}, "mean_difference": -0.333, "mean_absolute_difference_as_percent_of_the_mean_size": null, "mean_absolute_difference_in_changes_between_members_as_percent_of_their_mean_size": null}}}, {"quantity": "the lattice's mean linear strain over the dopants' density, in Å³", "methods_and_checks": ["r²SCAN in VASP 6.6.1 (our patched build): the stress of an ordered supercell, relaxed at the undoped lattice, over the host's stiffness. Against measured lattices, for 17 dopants in Si, Ge, diamond, GaAs, GaSb and two oxides, the median error in the strain over the dopants' density was 0.25 Å³, or 9%, with every sign right, which passed our check. In those oxides, Nb's in SrTiO₃ was 1% too large, and Sn's in In₂O₃ 37% too small. It has no layered host."], "members": [{"member": "3.7% of the Ti sites (6.2×10²⁰ cm⁻³)", "note": "Some starts went lower by distorting the host throughout the cell, and those forms weren't taken.", "r²SCAN": 2.12}, {"member": "6.25% of the Ti sites (1.0×10²¹ cm⁻³)", "note": "Some starts went lower by distorting the host throughout the cell, and those forms weren't taken.", "r²SCAN": 2.1}, {"member": "12.5% of the Ti sites (2.1×10²¹ cm⁻³)", "note": "Some starts went lower by distorting the host throughout the cell, and those forms weren't taken. ", "r²SCAN": 2.12}]}]}